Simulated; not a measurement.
{"formula": "Ag2Se", "space_group": "P4/nmm", "property": "band gap", "method": {"name": "HSE06, without phonons or spin–orbit coupling, but for the values that name the coupling", "program": "dft", "known_error": "In our tests on 80 compounds of Cu or Ag, HSE06 missed the measured gap by 0.35 eV on average, and was usually too narrow."}, "notes": ["HSE06's band edges were sought on its k-mesh, at points where the ground state's bands lie at or near their edges, and where its own levels pointed to a narrower gap. So a place that symmetry doesn't fix is usually taken from those bands, and is only rough.", "Coordinates of k are in the reciprocal axes of the conventional cell."], "values": {"band_gap_eV": 0.9, "gap_type": "indirect", "valence_top_at": "Z", "conduction_bottom_at": "Γ", "least_direct_gap_eV": 2.1, "least_direct_gap_at": "near k = (0, 0, 0.08)", "band_gap_with_spin_orbit_eV": 0.86}, "measured": ["Measured on Ag2Se (β): band gap 0.07 eV.", "Measured on Ag2Se (β, orthorhombic, P212121): band gap 0.15 eV (bulk).", "Measured on Ag2Se (P212121): band gap 0.2 eV (polycrystal).", "Measured on Ag2Se (orthorhombic, P212121): band gap 0.15 eV."], "structure": {"origin_choice": 2, "cell": {"a": 5.79, "c": 4.157}, "sites": [["Ag", "4d", 0, 0, 0], ["Se", "2c", 0.25, 0.25, 0.3687]], "relaxed_in": "r²SCAN+rVV10", "starting_structure": "a guess, made by putting other elements into another crystal's structure, and relaxing or resizing it with learned potentials"}, "ground_state": {"method": "r²SCAN+rVV10", "program": "dft", "energy_above_hull_meV_per_atom": 50, "band_gap_eV": 0.46, "magnetic_order": "none"}, "notes_on_the_results": {"notes": ["The gap with spin–orbit coupling is HSE06's, less the 0.04 eV that the coupling takes from the gap in r²SCAN on this structure.", "The remaining notes are on the crystal's structure and ground state.", "The crystal's relaxation began in space group P2_1/m with 6 atoms in the primitive cell, and ended within 0.03 Å of the higher symmetry of space group P4/nmm.", "The crystal lies 50 meV per atom above another structure of this formula, a measured one (COD 2230972) in space group P2_12_12_1."]}, "run_times": {"this_property": ["HSE06 single point with band energies (6 atoms, 112 k-points, bands at 6 k-points): 21 s on 16 vCPUs (AMD EPYC).", "HSE06 single point (6 atoms, 112 k-points): 13 s on 16 vCPUs (AMD EPYC).", "r²SCAN single point, 2 runs (6 atoms): 8 s (72 k-points) and 13 s (280 k-points) on 4 vCPUs (AMD EPYC).", "r²SCAN single point with band energies (6 atoms, 160 k-points, bands at 265 k-points): 7 s on 16 vCPUs (AMD EPYC).", "r²SCAN single point with band energies, 2 runs (6 atoms, 160 k-points): 9 s (bands at 10 k-points) and 13 s (bands at 43 k-points) on 4 vCPUs (AMD EPYC).", "r²SCAN+SOC single point with band energies (6 atoms, 112 k-points, with a search for the band edges over many further k-points): 13 s on 16 vCPUs (AMD EPYC).", "Together these used 17 vCPU-minutes.", "Of these, the runs added for a study of the band edges with spin–orbit coupling (methods run: r²SCAN, r²SCAN+SOC) used 8.2 vCPU-minutes.", "A calculation may also rest on runs that weren't added for it."]}}